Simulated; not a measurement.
{"formula": "Ca3V2O7", "space_group": "Cm", "property": "band gap and magnetic moments under pressure", "method": {"name": "r²SCAN+U (U = 1 eV on V), from cells of slightly less and more volume with the shape and atoms relaxed, at 0 K", "program": "dft", "known_error": "In our tests of r²SCAN on nine mostly stiff crystals without moments, the gap's dE/d ln V was on average 1.0 eV from the measured one and its dE/dP 7 meV per GPa, though a soft crystal's error per GPa can be many times that, and those tests say nothing of a magnet's slopes."}, "notes": ["The remaining notes are on the crystal's structure and ground state.", "r²SCAN+U can choose the wrong magnetic order, or give one to a crystal that really has none.", "A U can give moments to a compound with one d electron that really has none, as it does the metal SrVO₃, and VO₂, whose ions really pair.", "With a U, an order of the d orbitals can distort a crystal far more than it really does."], "caution": "Some of these results are doubtful; see the notes after them.", "values": {"gap_slope_with_pressure_meV_per_GPa": null, "gap_slope_with_log_volume_eV": null, "least_direct_gap_slope_with_log_volume_eV": null, "log_moment_slope_with_log_volume": null, "hydrostatic_bulk_modulus_GPa": null}, "structure": {"cell": {"a": 5.411, "b": 18.912, "c": 5.417, "beta": 90.22}, "sites": [["Ca", "2a", 0, 0, 0], ["Ca", "2a", 0.4849, 0, 0.5], ["Ca", "4b", 0.0009, 0.1842, 0.9362], ["Ca", "4b", 0.4817, 0.1842, 0.437], ["V", "4b", 0.4898, 0.4004, 0.4639], ["V", "4b", 0.4927, 0.0995, 0.9646], ["O", "2a", 0.5592, 0, 0.9599], ["O", "2a", 0.9251, 0, 0.4533], ["O", "4b", 0.0533, 0.1968, 0.4838], ["O", "4b", 0.2111, 0.389, 0.6862], ["O", "4b", 0.2122, 0.0846, 0.7478], ["O", "4b", 0.272, 0.085, 0.2475], ["O", "4b", 0.2737, 0.3897, 0.186], ["O", "4b", 0.4317, 0.1967, 0.978]], "relaxed_in": "r²SCAN+U (U = 1 eV on V)", "starting_structure": "a calculated one from the Materials Project"}, "ground_state": {"method": "r²SCAN+U", "program": "dft", "energy_above_hull_meV_per_atom": 13, "band_gap_eV": 0.61, "magnetic_order": "antiferromagnetic"}, "notes_on_the_results": {"notes": ["Under pressure the cell has a strain that costs next to nothing, so no slope is given.", "A small strain leads to a lower energy, so the structure may be unstable, and these results are for it with its symmetry kept.", "The remaining notes are on the crystal's structure and ground state.", "The crystal's structure is within 0.1 Å of space group Cmc2_1.", "The crystal's relaxation began in space group Cmc2_1 with 24 atoms in the primitive cell, and didn't keep that symmetry."]}, "run_times": {"this_property": ["r²SCAN+U relaxation in a fixed cell, 7 runs (48 atoms, 75 k-points, spin-polarised): from 13 min (11 steps) to 29 min (25 steps) on 16 vCPUs (AMD EPYC), summing to 2.1 h."]}}